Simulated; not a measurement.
{"formula": "C18H14N2O4Zn", "space_group": "C2/c", "property": "electric field gradients and quadrupole couplings", "method": {"name": "r²SCAN+rVV10", "program": "dft", "known_error": "In our tests on 74 crystals, 83 quadrupole couplings of various elements lay typically 10% from the measured ones, and within 25% four times in five, though small ones can be far off."}, "notes": ["The gradients are for atoms at rest. Vzz is the tensor's principal value of largest size. A coupling is the size of eQVzz/h, for the isotope's tabulated quadrupole moment Q (Stone, IAEA, INDC(NDS)-0833, 2021). A site's number counts its element's sites in the structure's order.", "Our tests had no ²H, and no ¹⁴N in a molecule. Where water or a CH₃, NH₃ or NH₄ group turns, a measured coupling is an average, and can be far smaller.", "The remaining notes are on the crystal's structure and ground state.", "The gap in r²SCAN+rVV10 is typically 20 to 30% too narrow, by our tests."], "caution": "Some of these results are doubtful; see the notes after them.", "structure": {"cell": {"a": 20.093, "b": 6.247, "c": 13.754, "beta": 110.12}, "sites": [["N", "8f", 0.0535, 0.2167, 0.1853], ["H", "8f", 0.0284, 0.0028, 0.8602], ["H", "8f", 0.0401, 0.2735, 0.5812], ["H", "8f", 0.1401, 0.4187, 0.2254], ["H", "8f", 0.1638, 0.1881, 0.5936], ["H", "8f", 0.148, 0.0747, 0.8682], ["H", "8f", 0.2156, 0.1666, 0.1687], ["H", "8f", 0.2409, 0.373, 0.548], ["Zn", "4e", 0, 0.4112, 0.25], ["C", "8f", 0.026, 0.027, 0.1458], ["C", "8f", 0.0646, 0.123, 0.6134], ["C", "8f", 0.1205, 0.263, 0.1933], ["C", "8f", 0.1338, 0.0755, 0.6217], ["C", "8f", 0.1211, 0.4889, 0.9014], ["C", "8f", 0.1622, 0.1215, 0.1624], ["C", "8f", 0.1874, 0.3639, 0.9529], ["C", "8f", 0.1928, 0.1511, 0.9255], ["C", "8f", 0.245, 0.4616, 0.0276], ["O", "8f", 0.0709, 0.3868, 0.8326], ["O", "8f", 0.1174, 0.32, 0.4232]], "relaxed_in": "r²SCAN+rVV10", "starting_structure": "a measured one from the Crystallography Open Database"}, "values": {"sites": {"N": {"Vzz_1e21_V_per_m2": -6.04, "asymmetry": 0.11, "Vzz_axis": "at 59° to its shortest bond (to C)", "isotope": "14N", "quadrupole_coupling_size_MHz": 2.99, "highest_NQR_line_MHz": 2.32}, "H1": {"Vzz_1e21_V_per_m2": 2.78, "asymmetry": 0.08, "isotope": "2H", "quadrupole_coupling_size_MHz": 0.192, "highest_NQR_line_MHz": 0.148}, "H2": {"Vzz_1e21_V_per_m2": 2.9, "asymmetry": 0.05, "isotope": "2H", "quadrupole_coupling_size_MHz": 0.2, "highest_NQR_line_MHz": 0.153}, "H3": {"Vzz_1e21_V_per_m2": 2.8, "asymmetry": 0.08, "isotope": "2H", "quadrupole_coupling_size_MHz": 0.194, "highest_NQR_line_MHz": 0.149}, "H4": {"Vzz_1e21_V_per_m2": 2.85, "asymmetry": 0.05, "isotope": "2H", "quadrupole_coupling_size_MHz": 0.197, "highest_NQR_line_MHz": 0.151}, "H5": {"Vzz_1e21_V_per_m2": 2.89, "asymmetry": 0.04, "isotope": "2H", "quadrupole_coupling_size_MHz": 0.2, "highest_NQR_line_MHz": 0.152}, "H6": {"Vzz_1e21_V_per_m2": 2.86, "asymmetry": 0.06, "isotope": "2H", "quadrupole_coupling_size_MHz": 0.198, "highest_NQR_line_MHz": 0.151}, "H7": {"Vzz_1e21_V_per_m2": 2.92, "asymmetry": 0.02, "isotope": "2H", "quadrupole_coupling_size_MHz": 0.202, "highest_NQR_line_MHz": 0.152}, "Zn": {"Vzz_1e21_V_per_m2": 3.08, "asymmetry": 0.11, "isotope": "67Zn", "quadrupole_coupling_size_MHz": 9.09, "highest_NQR_line_MHz": 2.72}, "C1": {"Vzz_1e21_V_per_m2": 3.26, "asymmetry": 0.89}, "C2": {"Vzz_1e21_V_per_m2": 3.07, "asymmetry": 0.08}, "C3": {"Vzz_1e21_V_per_m2": 2.8, "asymmetry": 0.9}, "C4": {"Vzz_1e21_V_per_m2": 4.2, "asymmetry": 0.04}, "C5": {"Vzz_1e21_V_per_m2": 3.62, "asymmetry": 0.41}, "C6": {"Vzz_1e21_V_per_m2": 2.98, "asymmetry": 0.08}, "C7": {"Vzz_1e21_V_per_m2": 2.81, "asymmetry": 0.36}, "C8": {"Vzz_1e21_V_per_m2": 3.44, "asymmetry": 0.07}, "C9": {"Vzz_1e21_V_per_m2": 3.3, "asymmetry": 0.09}, "O1": {"Vzz_1e21_V_per_m2": 10.3, "asymmetry": 0.87, "isotope": "17O", "quadrupole_coupling_size_MHz": 6.38, "highest_NQR_line_MHz": 1.72}, "O2": {"Vzz_1e21_V_per_m2": -13.7, "asymmetry": 0.23, "isotope": "17O", "quadrupole_coupling_size_MHz": 8.47, "highest_NQR_line_MHz": 2.52}}}, "ground_state": {"method": "r²SCAN+rVV10", "program": "dft", "energy_above_hull_meV_per_atom": 190, "magnetic_order": "none"}, "notes_on_the_results": {"notes": ["Among the atoms of N, Vzz lies along 2 different directions.", "By Löwdin's projections, N's p orbital along the axis of Vzz holds 1.58 electrons, and the two across it 1.21 each on average. These counts move charge from anions to cations, so they compare only between sites with like neighbours, and to about 0.03 electron. In our tests such counts followed large changes of a gradient, but not always those of about 10%.", "Where the asymmetry is near 1, Vzz's sign and axis say little.", "The remaining notes are on the crystal's structure and ground state.", "Its volume ends 7% smaller and its cell's c ends 7% shorter than in the measured structure from which it began. The calculation leaves out thermal and zero-point expansion."]}, "run_times": {"this_property": ["r²SCAN+rVV10 single point with electric field gradients (78 atoms, 60 k-points): 38 s on 16 vCPUs (AMD EPYC).", "r²SCAN+rVV10 single point (78 atoms, 60 k-points): 53 s on 16 vCPUs (AMD EPYC).", "Together these used 24 vCPU-minutes."]}}